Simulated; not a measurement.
{"material": "amorphous SiO₂/largely crystalline HfO₂ with an oxide layer of 50% Ac and 50% Ce, at 3.6×10¹⁴ cations/cm²", "family": "thinner and thicker dipole layers between amorphous silica and largely crystalline hafnia", "design": {"dopant": "Ce", "codopant": "Ac", "share": 50, "cations": 4}, "added_cations_1e14_per_cm2": {"Ac": 1.81, "Ce": 1.81}, "method": "Learned potentials made this structure. NEP89 quenched the two films, and PET-MAD relaxed them, and then, with every mass set to 25 u, melted the middle of the stack at 5000 K, held it at 3200 K for 4.5 ps, cooled it to 1400 K in 9 ps and then to 100 K, and relaxed it. r²SCAN at 500 eV (PAW, Γ point, dipole correction) then relaxed it for up to 12 steps, towards 0.12 eV/Å. Atoms tagged 0 stayed where the potentials put them, and those tagged 2 moved as one body. The undoped stacks' and crystalline oxides' values were calculated beforehand in the DFT code, with the same PAW files. A threshold shift is the vacuum step of a blank, which is the same stack with a layer of HfO₂, less this stack's. The blank's layer has as many cations as this one. What HSE06 adds to the blank is taken from a blank with eight. No cell was tested for whether bonds still join the silica to the hafnia.", "check_against_measurements": "At this dose the method failed its check. With La, Al and Y, mean shifts from the blank were 0.165 V off, where predicting no shift gives 0.166, though the three came out in the measured order. From the stack with no layer, which wasn't the check's zero, they were 0.05 V off. The measured values were interpolated or scaled from other doses, and the other elements and quantities are unchecked at this one. No measured shift was compared for Ac. No measured shift was compared for Ce.", "limits": "There is no silicon channel, gate metal or fixed charge, and the layer was put at the interface by hand. The potentials have no explicit long-range electrostatics. PET-MAD's energies favour large dipoles more than r²SCAN's do, so it probably exaggerates differences between layers. The slab's free faces can set its gap. The melt's height is fixed by an assumed volume for each oxide, which the added thickness mostly repeats.", "note": "This is one small glass. Its step scatters from glass to glass by 0.6 to 1.2 V, depending on the layer, so only the mean of many is a prediction. A state's shares are as the DFT code divides it among the atoms, and another division would give other shares.", "zero_of_the_shifts": "The blank only adds HfO₂ to HfO₂, which should shift nothing, yet its vacuum step lies 0.21 ± 0.05 V from that of the stack with no layer, for an unknown cause. So the zero of these shifts is unsure by about that much, and those from the blank were mostly more negative than the measured ones.", "threshold_shift_of_all_cells_V": {"mean": -0.385, "standard_error": 0.079, "cells": 124, "mean_from_the_stack_with_no_layer": -0.179}, "r2SCAN": {"vacuum_step_hafnia_less_silica_eV": -0.621, "slab_gap_eV": 0.968, "highest_filled_state_shares": {"Si": 0.0, "O": 0.95, "Hf": 0.03, "Ac": 0.0, "Ce": 0.01}, "lowest_empty_state_shares": {"Si": 0.0, "O": 0.03, "Hf": 0.0, "Ac": 0.0, "Ce": 0.97}, "threshold_shift_V": -0.56, "largest_force_left_eV_per_angstrom": 0.093, "dopants": {"Ac": {"effective_coordination_number": 6.29, "oxygen_bond_angstrom": 2.638, "share_of_its_oxygens_on_Si": 0.36, "share_of_its_oxygens_on_Hf": 0.86}, "Ce": {"effective_coordination_number": 3.28, "oxygen_bond_angstrom": 2.102, "share_of_its_oxygens_on_Si": 0.57, "share_of_its_oxygens_on_Hf": 0.57}}, "Si_O_Si_bridges": 42, "oxygens_on_one_Si": 12, "O_O_bonds": 0}, "structure_from_the_learned_potentials": {"cell_angstrom": [10.5, 10.5, 28.0], "elements": "Si O O O O O O O O O Si Si O Si O O O O O Si O O Si Si Si O O Si O O O O O Si Si Si Si O O O Si O Si O O Si O Si O O O O O O O Si Si O O Si O Si Si O O Si O O O O O Si Hf Hf O Hf Hf O O O Hf O Hf O O O O O O O O O O O Hf Hf O O O O O O O O O O O Hf O O O Hf O Hf Hf O Hf O O Hf O Hf Hf O O Hf O O Hf O O Hf Hf O Hf O O O Hf O Hf O O Hf O O O Ac Ce Ce O O O Ac O", "tags": "01001000000011111010000110011010001111010101011010101011001001100001111011121212221222222221112211222112122112121211121212221112211121211112122111111111111", "positions_angstrom": [[1.001, 0.464, 6.192], [0.681, 9.395, 10.145], [0.733, 9.462, 5.565], [10.414, 1.648, 5.85], [4.858, 6.114, 12.686], [9.079, 9.995, 8.529], [3.467, 5.588, 7.404], [7.79, 6.24, 5.204], [2.524, 7.428, 5.579], [0.857, 7.606, 7.517], [3.625, 1.691, 6.656], [9.263, 5.832, 5.786], [2.051, 1.651, 17.343], [5.961, 9.771, 11.28], [1.498, 4.503, 17.047], [8.685, 4.009, 14.287], [9.814, 8.12, 12.113], [1.061, 4.887, 7.753], [0.425, 10.37, 15.063], [0.24, 6.236, 8.146], [2.949, 3.075, 7.142], [9.174, 3.035, 7.883], [0.988, 7.881, 5.914], [9.75, 5.076, 13.73], [1.707, 9.419, 14.457], [4.939, 6.402, 5.256], [7.831, 2.153, 5.826], [0.038, 1.648, 11.46], [10.458, 6.337, 9.737], [4.55, 7.909, 7.336], [5.841, 3.443, 12.018], [6.599, 3.22, 7.883], [0.977, 0.293, 7.798], [2.572, 4.368, 8.016], [6.201, 2.197, 11.062], [0.027, 10.486, 9.085], [9.834, 5.062, 10.55], [7.289, 9.224, 10.444], [10.41, 6.859, 5.194], [4.723, 9.947, 10.211], [3.802, 6.824, 6.371], [7.528, 2.459, 10.142], [9.294, 2.764, 6.26], [8.384, 4.727, 9.764], [5.089, 1.95, 5.988], [8.693, 7.62, 13.16], [2.84, 3.982, 9.567], [7.906, 3.385, 8.861], [1.664, 1.985, 11.364], [3.947, 0.714, 7.889], [9.287, 6.584, 14.277], [9.305, 6.053, 7.411], [10.193, 1.343, 9.891], [6.349, 5.993, 7.366], [0.453, 3.921, 10.43], [1.982, 3.528, 10.903], [7.565, 9.588, 8.86], [6.233, 4.165, 5.429], [1.638, 9.196, 12.792], [6.339, 5.727, 5.759], [6.504, 0.295, 8.634], [4.978, 0.612, 9.111], [0.42, 9.247, 11.758], [2.498, 0.951, 5.744], [7.126, 8.416, 7.841], [6.422, 2.822, 6.296], [9.533, 4.225, 5.534], [9.632, 5.306, 12.109], [5.65, 6.971, 9.611], [2.719, 4.218, 12.139], [4.989, 1.99, 9.981], [5.906, 7.376, 8.071], [1.635, 3.306, 18.478], [8.811, 3.322, 18.7], [6.226, 5.586, 14.893], [8.792, 7.115, 22.377], [5.249, 8.648, 18.596], [1.788, 8.369, 20.793], [2.067, 9.686, 17.094], [1.792, 0.395, 20.988], [3.541, 9.781, 21.277], [5.291, 8.369, 20.795], [5.93, 7.518, 13.792], [0.044, 5.965, 22.801], [3.541, 3.158, 22.748], [8.791, 5.643, 20.991], [0.041, 8.405, 22.75], [5.29, 3.119, 20.792], [7.037, 3.157, 22.747], [7.04, 8.408, 22.752], [3.542, 0.718, 22.801], [3.541, 9.551, 19.241], [3.676, 7.25, 17.955], [5.239, 9.913, 16.988], [3.541, 4.53, 21.276], [0.041, 9.78, 21.279], [5.021, 7.869, 15.421], [5.63, 4.381, 17.006], [0.042, 3.157, 22.746], [7.04, 0.718, 22.806], [1.792, 3.12, 20.792], [8.772, 0.061, 16.755], [10.44, 4.493, 19.22], [3.542, 5.968, 22.804], [6.428, 7.132, 17.846], [8.79, 8.37, 20.795], [5.293, 0.394, 20.987], [0.286, 0.263, 17.303], [3.862, 2.373, 15.013], [5.29, 5.644, 20.988], [1.593, 7.908, 15.014], [7.041, 9.78, 21.281], [7.118, 4.536, 19.253], [1.793, 7.115, 22.375], [5.402, 3.308, 18.672], [0.219, 9.583, 18.964], [7.301, 4.049, 15.716], [8.79, 0.393, 20.992], [10.275, 2.026, 18.234], [5.292, 1.865, 22.375], [9.637, 2.453, 12.477], [8.791, 1.866, 22.376], [5.291, 7.115, 22.377], [7.04, 5.968, 22.801], [3.524, 4.006, 19.092], [3.573, 0.701, 16.387], [7.468, 6.807, 12.406], [0.042, 0.718, 22.802], [1.792, 1.867, 22.375], [7.233, 2.053, 18.689], [3.074, 10.23, 14.725], [1.943, 8.364, 18.542], [7.04, 4.531, 21.276], [4.956, 1.741, 17.596], [0.042, 4.531, 21.276], [5.44, 8.897, 12.476], [6.927, 9.734, 19.045], [0.727, 4.944, 14.343], [6.888, 0.597, 17.402], [1.794, 5.645, 20.985], [1.435, 6.095, 15.842], [3.537, 8.408, 22.747], [8.79, 3.119, 20.793], [4.937, 6.289, 16.58], [0.604, 7.092, 17.581], [3.353, 5.588, 15.44], [7.174, 2.025, 15.746], [8.78, 6.844, 18.491], [3.927, 4.033, 13.913], [6.08, 5.596, 11.153], [10.197, 0.154, 12.135], [8.59, 4.614, 17.107], [6.428, 0.777, 11.863], [8.749, 0.788, 14.153], [7.848, 8.776, 13.932]]}, "structure_after_r2SCAN": {"cell_angstrom": [10.5, 10.5, 28.0], "elements": "Si O O O O O O O O O Si Si O Si O O O O O Si O O Si Si Si O O Si O O O O O Si Si Si Si O O O Si O Si O O Si O Si O O O O O O O Si Si O O Si O Si Si O O Si O O O O O Si Hf Hf O Hf Hf O O O Hf O Hf O O O O O O O O O O O Hf Hf O O O O O O O O O O O Hf O O O Hf O Hf Hf O Hf O O Hf O Hf Hf O O Hf O O Hf O O Hf Hf O Hf O O O Hf O Hf O O Hf O O O Ac Ce Ce O O O Ac O", "tags": "01001000000011111010000110011010001111010101011010101011001001100001111011121212221222222221112211222112122112121211121212221112211121211112122111111111111", "positions_angstrom": [[1.001, 0.464, 6.192], [0.707, 9.438, 10.131], [0.733, 9.462, 5.565], [10.414, 1.648, 5.85], [4.946, 6.143, 12.652], [9.079, 9.995, 8.529], [3.467, 5.588, 7.404], [7.79, 6.24, 5.204], [2.524, 7.428, 5.579], [0.857, 7.606, 7.517], [3.625, 1.691, 6.656], [9.263, 5.832, 5.786], [2.106, 1.835, 17.266], [5.954, 9.791, 11.256], [1.615, 4.691, 16.976], [8.714, 4.066, 14.22], [9.882, 8.18, 12.102], [1.061, 4.887, 7.753], [0.487, 10.519, 14.996], [0.24, 6.236, 8.146], [2.949, 3.075, 7.142], [9.174, 3.035, 7.883], [0.988, 7.881, 5.914], [9.807, 5.118, 13.689], [1.772, 9.583, 14.407], [4.939, 6.402, 5.256], [7.831, 2.153, 5.826], [0.068, 1.69, 11.41], [10.456, 6.368, 9.728], [4.55, 7.909, 7.336], [5.801, 3.473, 12.005], [6.599, 3.22, 7.883], [0.977, 0.293, 7.798], [2.572, 4.368, 8.016], [6.163, 2.221, 11.054], [0.024, 10.499, 9.078], [9.851, 5.077, 10.523], [7.292, 9.234, 10.443], [10.41, 6.859, 5.194], [4.718, 9.95, 10.186], [3.802, 6.824, 6.371], [7.502, 2.503, 10.159], [9.294, 2.764, 6.26], [8.393, 4.739, 9.749], [5.089, 1.95, 5.988], [8.75, 7.666, 13.12], [2.872, 3.997, 9.555], [7.906, 3.385, 8.861], [1.697, 2.014, 11.308], [3.947, 0.714, 7.889], [9.366, 6.636, 14.229], [9.305, 6.053, 7.411], [10.193, 1.374, 9.852], [6.349, 5.993, 7.366], [0.467, 3.943, 10.362], [1.985, 3.564, 10.868], [7.565, 9.588, 8.86], [6.233, 4.165, 5.429], [1.707, 9.317, 12.745], [6.339, 5.727, 5.759], [6.504, 0.295, 8.634], [4.977, 0.619, 9.102], [0.466, 9.324, 11.748], [2.498, 0.951, 5.744], [7.126, 8.416, 7.841], [6.422, 2.822, 6.296], [9.533, 4.225, 5.534], [9.68, 5.352, 12.073], [5.669, 6.971, 9.614], [2.66, 4.301, 12.104], [4.97, 2.005, 9.96], [5.906, 7.376, 8.071], [1.707, 3.497, 18.41], [8.89, 3.511, 18.611], [6.326, 5.786, 14.854], [8.866, 7.335, 22.276], [5.309, 8.85, 18.503], [1.862, 8.589, 20.691], [2.125, 9.864, 17.003], [1.865, 0.614, 20.886], [3.614, 10.001, 21.175], [5.364, 8.589, 20.693], [6.006, 7.623, 13.797], [0.118, 6.185, 22.699], [3.614, 3.378, 22.646], [8.865, 5.862, 20.889], [0.115, 8.625, 22.648], [5.363, 3.339, 20.69], [7.11, 3.377, 22.645], [7.114, 8.628, 22.651], [3.616, 0.938, 22.7], [3.605, 9.768, 19.124], [3.712, 7.436, 17.876], [5.324, 10.085, 16.872], [3.615, 4.75, 21.175], [0.115, 10.0, 21.177], [4.992, 8.016, 15.34], [5.642, 4.535, 16.899], [0.115, 3.377, 22.644], [7.114, 0.938, 22.704], [1.865, 3.34, 20.69], [8.841, 0.34, 16.666], [10.504, 4.704, 19.118], [3.615, 6.187, 22.702], [6.442, 7.316, 17.736], [8.864, 8.589, 20.693], [5.366, 0.614, 20.885], [0.35, 0.473, 17.224], [3.898, 2.531, 15.006], [5.364, 5.864, 20.886], [1.657, 8.066, 14.954], [7.114, 10.0, 21.179], [7.193, 4.758, 19.144], [1.866, 7.334, 22.273], [5.464, 3.497, 18.59], [0.284, 9.788, 18.87], [7.326, 4.208, 15.658], [8.864, 0.613, 20.89], [10.36, 2.225, 18.179], [5.365, 2.085, 22.273], [9.69, 2.559, 12.386], [8.864, 2.086, 22.275], [5.364, 7.335, 22.275], [7.113, 6.188, 22.699], [3.598, 4.221, 19.006], [3.624, 0.831, 16.359], [7.545, 6.851, 12.332], [0.115, 0.938, 22.7], [1.866, 2.087, 22.273], [7.298, 2.262, 18.598], [3.128, 10.42, 14.655], [1.997, 8.555, 18.461], [7.113, 4.751, 21.175], [4.993, 1.896, 17.577], [0.116, 4.751, 21.174], [5.43, 8.909, 12.434], [6.988, 9.923, 18.944], [0.781, 4.997, 14.308], [6.937, 0.806, 17.322], [1.867, 5.865, 20.883], [1.442, 6.264, 15.774], [3.611, 8.628, 22.645], [8.864, 3.339, 20.691], [4.952, 6.46, 16.536], [0.662, 7.275, 17.495], [3.376, 5.751, 15.342], [7.145, 2.196, 15.657], [8.815, 7.042, 18.454], [3.838, 4.155, 13.896], [6.158, 5.622, 11.164], [10.219, 0.22, 12.112], [8.654, 4.752, 16.991], [6.407, 0.8, 11.836], [8.789, 0.991, 14.119], [7.877, 8.786, 13.91]]}, "run_times": ["melt and quench of 2 cells with the learned potential PET-MAD, 64 runs (155 atoms): 1,849 to 4,348 s each on 4 vCPUs (AMD EPYC, Intel Xeon).", "r²SCAN relaxation, 128 runs (155 atoms): 403 to 8,822 s each on 16 vCPUs (AMD EPYC, Intel Xeon).", "HSE06 single point, 4 runs (155 atoms): 722 to 1,228 s each on 16 vCPUs (AMD EPYC, Intel Xeon)."]}